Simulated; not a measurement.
{"formula": "Ga2Al2Sn", "space_group": "P4/mbm", "property": "plasma frequency and Fermi velocity", "method": {"name": "r²SCAN", "program": "The DFT code and BoltzTraP2 26.3.1", "known_error": "In our tests on 28 metals, its plasma frequencies missed the measured ones by 13% in the median and were mostly too high, most of all in the magnets Fe and FeSn, at 1.7 and 2.6 times the measured."}, "notes": ["BoltzTraP2 interpolated the bands from 4758 irreducible k-points. The sums over the Fermi surface are at 300 K, without spin–orbit coupling. The plasma frequency is Drude's, unscreened. All electrons are taken to have one mean free path λ, which isn't calculated. Correlations that make electrons heavier are left out.", "The remaining notes are on the crystal's structure and ground state.", "r²SCAN puts grey tin, the reference for Sn, about 0.1 eV per atom too far below white tin, the metal (against the real difference in Mehl et al., arXiv:2010.07168). So a metal's formation energy can be about 0.1 eV too high for each Sn atom, as our fit to measured intermetallics also finds, with a wide scatter. That changes its energy above the hull only where elemental Sn is a competing phase."], "values": {"plasma_frequency_eV": 8.49, "rms_fermi_velocity_1e5_m_per_s": 12.0, "resistivity_times_mean_free_path_1e-16_ohm_m2": 8.72, "lowest_plasma_frequency_eV": 7.77, "highest_plasma_frequency_eV": 9.79, "resistivity_times_mean_free_path_along_best_axis_1e-16_ohm_m2": 7.11, "resistivity_times_mean_free_path_along_worst_axis_1e-16_ohm_m2": 9.82}, "structure": {"cell": {"a": 7.943, "c": 3.027}, "sites": [["Ga", "4g", 0.1662, 0.6662, 0], ["Al", "4h", 0.3708, 0.8708, 0.5], ["Sn", "2b", 0, 0, 0.5]], "relaxed_in": "r²SCAN", "starting_structure": "a calculated one from the Alexandria database"}, "ground_state": {"method": "r²SCAN", "program": "dft", "energy_above_hull_meV_per_atom": 157, "magnetic_order": "none"}, "notes_on_the_results": {"notes": ["The plasma frequency is 7.77 eV in the ab plane and 9.79 along c, with a root mean square of 8.49. On their own k-mesh, these sums have 0.36 states per eV and atom at the Fermi level.", "The resistivity times λ is 9.82 × 10⁻¹⁶ Ω m² in the ab plane and 7.11 along c, with a harmonic mean of 8.72."]}, "run_times": {"this_property": ["r²SCAN single point with band energies (10 atoms, 224 k-points, bands at 54 k-points): 17 s on 4 vCPUs (Intel Xeon).", "r²SCAN single point with band energies, 12 runs (10 atoms, 224 k-points): from 8 s (bands at 120 k-points) to 49 s (bands at 1,586 k-points) on 16 vCPUs, summing to 4.9 min.", "BoltzTraP2, band interpolation and Boltzmann transport, 5 runs (10 atoms, 11 bands): from 16 s (54 irreducible k-points) to 44 s (1,845 irreducible k-points) on 4 vCPUs (AMD EPYC), summing to 2.2 min.", "BoltzTraP2, band interpolation and Boltzmann transport (10 atoms, 11 bands, 4,758 irreducible k-points): 2.0 min on 32 vCPUs (Intel Xeon).", "Together these used 2.6 vCPU-hours."]}}